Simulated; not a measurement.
{"formula": "Ba2NH", "space_group": "R-3m", "property": "lattice thermal conductivity", "of": {"temperature_K": 600}, "method": {"name": "the phonons' Boltzmann equation with three-phonon, four-phonon and isotope scattering, and wave-like tunnelling between branches, on forces from r²SCAN", "program": "The DFT code, phono3py 4.13 and FourPhonon 1.3, with our own scripts for the force constants", "known_error": "In our tests near 300 K, some in PBEsol, crystals that were too anharmonic for this method or had imaginary modes came out at 0.3 to 4 times the measured value."}, "notes": ["Wavevectors q are in the reciprocal axes of the conventional cell.", "The remaining notes are on the crystal's structure and ground state.", "A real form can lie above another if it is made at high pressure or temperature. DFT can also misrank two forms, as r²SCAN puts rutile above anatase, and hcp Co above bcc.", "The gap in r²SCAN is typically 20 to 30% too narrow, by our tests."], "caution": "Some of these results are doubtful; see the notes after them.", "values": {"conductivity_W_per_m_K": null}, "structure": {"cell": {"a": 4.008, "c": 20.714}, "sites": [["Ba", "6c", 0, 0, 0.2609], ["N", "3a", 0, 0, 0], ["H", "3b", 0, 0, 0.5]], "relaxed_in": "r²SCAN", "starting_structure": "a measured one from the Crystallography Open Database"}, "ground_state": {"method": "r²SCAN", "program": "dft", "energy_above_hull_meV_per_atom": 13, "magnetic_order": "none"}, "notes_on_the_results": {"notes": ["The conductivity isn't settled, since at 600 K the calculated widths of its phonons are on average 29.1% of their frequencies, counting none as over 100%, and we trust this perturbation theory only up to 8%. Without four-phonon scattering, whose calculated rates are unsure once they are so high, the mean width would be 17.9%. The fitted force constants give no imaginary phonon.", "The solution itself came to 1.05 W/(m K), as a mean over directions. That and the figures below may be far off, and count as no values. In our tests, crystals that were too anharmonic mostly came out at 0.4 to 0.9 times their measured conductivities, but CuI at 4 times. The force constants were fitted to the forces in 108 randomly displaced supercells, with Born charges found by perturbation theory with r²SCAN.", "By direction, the solution came to 1.24 W/(m K) in the plane of a and b, and 0.69 along c.", "The heat capacity is 1.65 MJ/(m³ K). In displacements as large as classical thermal motion's, the cubic forces are 29% of the harmonic ones. The strongest bonds set that figure, which says little of a loosely held atom. Over all the modes, most of which carry little heat, the phonons' widths are on average 29.1% of their frequencies, and would be 17.9% without four-phonon scattering. Four-phonon collisions make 27% of the scattering of those that carry the heat.", "Half of the heat is carried by phonons below 46 cm⁻¹, and nine tenths below 318, in a spectrum that reaches 802. Half is carried by free paths of over 2.2 nm, in modes that hold 3.5% of the heat capacity. Half is carried by phonons that are faster than 1.9 km/s, and half by those that live longer than 1.5 ps. These medians follow whichever modes still carry the heat, so more scattering can raise them.", "By frequency, in steps of 100 cm⁻¹ from zero, the shares of the heat are 76, 6, 6, 6, 1 and 2%, with 3% above 600. By branch, counted from the lowest at each wavevector, the first 6 carry 17, 23, 26, 8, 4 and 1%, and the other 6 together 21%.", "These are the 8 modes with the largest shares of the heat on this mesh of 3,969 wavevectors, each with its number of equivalent wavevectors, its frequency, speed and lifetime, and their joint share: branch 3 at q = (0, 0, 1/3), ×2, 17 cm⁻¹, 3.2 km/s, 60 ps, 4.5%; branch 3 at q = (1/21, 0, 0), ×6, 17 cm⁻¹, 3.8 km/s, 17 ps, 3.9%; branch 3 at q = (0, 1/21, 1/3), ×6, 23 cm⁻¹, 3.0 km/s, 16 ps, 2.2%; branch 1 at q = (1/21, 0, 0), ×6, 9 cm⁻¹, 1.9 km/s, 35 ps, 2.1%; branch 2 at q = (1/21, 0, 0), ×6, 10 cm⁻¹, 2.1 km/s, 24 ps, 1.7%; branch 3 at q = (1/21, 0, 1/3), ×6, 25 cm⁻¹, 3.3 km/s, 9.0 ps, 1.6%; branch 2 at q = (1/21, 0, 1/3), ×6, 13 cm⁻¹, 1.9 km/s, 21 ps, 1.2%; branch 1 at q = (0, 1/21, 1/3), ×6, 14 cm⁻¹, 2.0 km/s, 18 ps, 1.2%. The modes nearest Γ also stand for the longer waves that the mesh misses, so their shares, and those of the lowest frequencies, depend on the mesh. The four-phonon rates are sampled at random, so the lifetime and share of a mode that is scattered mostly that way can be far off.", "It would be 26% higher without four-phonon scattering, the same with one isotope of each element, and 1% lower by relaxation times, which treat every collision as resisting the flow. Tunnelling between modes gives 38% of it, or 0.40 W/(m K), which is left out of the shares of the heat above. Our own correction for the longest sound waves, which phono3py's mesh samples poorly, gives 6% of the conductivity. In grains of 100 nm, whose walls scatter every phonon, it is 0.97 W/(m K), or 92% as much. That includes 0.40 W/(m K) of tunnelling, which was calculated again with the walls' scattering added to the modes' widths. Of the heat in those grains, tunnelling aside, half is carried below 55 cm⁻¹ and nine tenths below 328, and the lowest three branches carry 61%. With tunnelling, the conductivity within such a grain is 1.17 W/(m K) along a, 1.17 along b and 0.57 along c. Tunnelling isn't calculated again for the mean values without four-phonon scattering and with one isotope of each element, but is held at 0.40 W/(m K).", "By the fitted force constants, the lowest optical mode at Γ is 61 cm⁻¹, moving the atoms mostly perpendicular to c, with 100% of its kinetic energy on Ba; and the lowest mode of the waves that double the cell, at q = (0, 0, 3/2), is 22 cm⁻¹, moving the atoms mostly perpendicular to c, with 99% of its kinetic energy on Ba. Under 40 cm⁻¹ the fit can be off by tens of cm⁻¹, and can hide a weak instability. A mode can be low because its atoms are heavy, so these shares needn't show which atom is held most loosely.", "At 600 K its phonons are strongly damped. Heat then also shifts their frequencies, which is left out, and can change the value by a third or more. Hydrogen's zero-point motion is large, and its effect on the force constants is left out. In our test, r²SCAN gave LiH 1.5 times its measured conductivity, and NaH 3 times a pressed pellet's.", "A separate calculation of its harmonic spectrum, by frozen waves, found no imaginary mode at its own wavevectors.", "The remaining notes are on the crystal's structure and ground state.", "The crystal lies 13 meV per atom above another structure of this formula, one from OQMD in space group P-3m1."]}, "run_times": {"this_property": ["Drawing of randomly displaced supercells: 1 s on 4 vCPUs (AMD EPYC).", "r²SCAN single point, 16 runs: from 7 s (32 atoms, 12 k-points) to 18 s (32 atoms, 24 k-points) on 16 vCPUs, summing to 2.7 min.", "r²SCAN single point, 96 runs: from 7 s (16 atoms, 2×2×2 k-mesh) to 25 s (24 atoms, 18 k-points) on 4 vCPUs (AMD EPYC), summing to 27 min.", "r²SCAN DFPT permittivity and Born charges with their ground state (4 atoms, 196 k-points, further k-points of its own for the field's response): 17 s on 4 vCPUs (AMD EPYC).", "phono3py and FourPhonon, phonon Boltzmann transport with three-phonon scattering and randomly sampled four-phonon processes, after a fit of force constants to given forces (4 atoms, 3,969 three-phonon q-points): 5.7 min on 16 vCPUs (AMD EPYC).", "Together these used 4.1 vCPU-hours."]}}